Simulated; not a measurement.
{"formula": "Ca3ZnO4", "space_group": "Pmn2_1", "property": "Raman spectrum", "method": {"name": "harmonic modes at Γ, from force constants, Born charges and Raman tensors by perturbation theory in r²SCAN, with Placzek's formula for a powder's areas at 532 nm and 300 K, off resonance", "program": "The DFT code, with our own scripts for the modes, their symmetries and their areas", "known_error": "In our tests on 40 insulators, half of 110 measured Raman lines were met within 1.4%, and nine in ten within 7%; the line of largest area was the one that is measured strongest in 8 of 10 crystals (whose spectra we took from memory), and no efficiency was set against a measured one."}, "notes": ["Strongest means of largest area. Widths aren't calculated, and a narrow line may stand taller.", "Only a few kinds of bond are examined in naming a mode's motion, so it may also stretch others.", "Stability away from Γ wasn't calculated.", "The remaining notes are on the crystal's structure and ground state.", "The gap in r²SCAN is typically 20 to 30% too narrow, by our tests."], "caution": "Some of these results are doubtful; see the notes after them.", "values": {"lines_allowed_by_symmetry": 45, "strongest_line_cm-1": 385, "strongest_line_percent_of_area": 16, "strongest_line_efficiency_1e-9_per_cm_per_sr": 23, "total_efficiency_1e-9_per_cm_per_sr": 150, "lines": [{"frequency_cm-1": 70, "symmetry": "A2", "area_percent_of_strongest": 65, "kinetic_energy_and_motion": "Ca 48%, Zn 26%, O 26%"}, {"frequency_cm-1": 107, "symmetry": "A1", "area_percent_of_strongest": 18, "kinetic_energy_and_motion": "Zn 48%, Ca 33%, O 20%"}, {"frequency_cm-1": 121, "symmetry": "B1", "area_percent_of_strongest": "<1", "kinetic_energy_and_motion": "Ca 66%, O 26%"}, {"frequency_cm-1": 136, "symmetry": "B2", "area_percent_of_strongest": "<1", "kinetic_energy_and_motion": "Zn 91%; shifts ZnO₄ groups"}, {"frequency_cm-1": 155, "symmetry": "A2", "area_percent_of_strongest": "<1", "kinetic_energy_and_motion": "Ca 66%, Zn 19%, O 15%"}, {"frequency_cm-1": 165, "symmetry": "B2", "area_percent_of_strongest": 2, "kinetic_energy_and_motion": "Ca 85%"}, {"frequency_cm-1": 167, "symmetry": "A1", "area_percent_of_strongest": 2, "kinetic_energy_and_motion": "Ca 49%, Zn 33%, O 18%"}, {"frequency_cm-1": 173, "symmetry": "A1", "area_percent_of_strongest": 86, "kinetic_energy_and_motion": "Zn 72%, Ca 23%"}, {"frequency_cm-1": 174, "symmetry": "A2", "area_percent_of_strongest": "<1", "kinetic_energy_and_motion": "Ca 57%, Zn 29%"}, {"frequency_cm-1": 198, "symmetry": "B2", "area_percent_of_strongest": "<1", "kinetic_energy_and_motion": "Zn 67%, Ca 25%"}, {"frequency_cm-1": 200, "symmetry": "B1", "area_percent_of_strongest": "<1", "kinetic_energy_and_motion": "Zn 54%, Ca 35%"}, {"frequency_cm-1": 201, "symmetry": "A2", "area_percent_of_strongest": 14, "kinetic_energy_and_motion": "Ca 73%"}, {"frequency_cm-1": 239, "symmetry": "B1", "area_percent_of_strongest": "<1", "kinetic_energy_and_motion": "Ca 91%"}, {"frequency_cm-1": 239, "symmetry": "A1", "area_percent_of_strongest": "<1", "kinetic_energy_and_motion": "Ca 91%"}, {"frequency_cm-1": 250, "symmetry": "B1", "area_percent_of_strongest": "<1", "kinetic_energy_and_motion": "Ca 88%"}, {"frequency_cm-1": 250, "symmetry": "A1", "area_percent_of_strongest": 9, "kinetic_energy_and_motion": "O 72%, Ca 28%"}, {"frequency_cm-1": 254, "symmetry": "B2", "area_percent_of_strongest": "<1", "kinetic_energy_and_motion": "O 58%, Ca 37%"}, {"frequency_cm-1": 260, "symmetry": "B2", "area_percent_of_strongest": "<1", "kinetic_energy_and_motion": "Ca 53%, O 44%"}, {"frequency_cm-1": 268, "symmetry": "A2", "area_percent_of_strongest": "<1", "kinetic_energy_and_motion": "Ca 75%, O 19%"}, {"frequency_cm-1": 273, "symmetry": "A1", "area_percent_of_strongest": 29, "kinetic_energy_and_motion": "Ca 68%, O 17%, Zn 15%"}, {"frequency_cm-1": 273, "symmetry": "B2", "area_percent_of_strongest": 2, "kinetic_energy_and_motion": "Ca 83%, O 16%"}, {"frequency_cm-1": 294, "symmetry": "B2", "area_percent_of_strongest": "<1", "kinetic_energy_and_motion": "Ca 82%, O 17%"}, {"frequency_cm-1": 321, "symmetry": "A2", "area_percent_of_strongest": 4, "kinetic_energy_and_motion": "O 78%, Ca 22%"}, {"frequency_cm-1": 324, "symmetry": "B2", "area_percent_of_strongest": 9, "kinetic_energy_and_motion": "O 85%, Ca 15%; turns ZnO₄ groups"}, {"frequency_cm-1": 325, "symmetry": "A1", "area_percent_of_strongest": 31, "kinetic_energy_and_motion": "Ca 93%"}, {"frequency_cm-1": 336, "symmetry": "B1", "area_percent_of_strongest": 2, "kinetic_energy_and_motion": "O 86%"}, {"frequency_cm-1": 338, "symmetry": "A1", "area_percent_of_strongest": 12, "kinetic_energy_and_motion": "O 83%, Ca 17%"}, {"frequency_cm-1": 340, "symmetry": "A2", "area_percent_of_strongest": 12, "kinetic_energy_and_motion": "O 75%, Ca 25%"}, {"frequency_cm-1": 352, "symmetry": "B1", "area_percent_of_strongest": 2, "kinetic_energy_and_motion": "O 77%, Ca 22%"}, {"frequency_cm-1": 359, "symmetry": "A1", "area_percent_of_strongest": 25, "kinetic_energy_and_motion": "O 92%"}, {"frequency_cm-1": 368, "symmetry": "A1", "area_percent_of_strongest": 17, "kinetic_energy_and_motion": "O 91%"}, {"frequency_cm-1": 368, "symmetry": "B2", "area_percent_of_strongest": 5, "kinetic_energy_and_motion": "O 73%, Ca 26%"}, {"frequency_cm-1": 374, "symmetry": "B1", "area_percent_of_strongest": 1, "kinetic_energy_and_motion": "O 92%"}, {"frequency_cm-1": 378, "symmetry": "B1", "area_percent_of_strongest": 6, "kinetic_energy_and_motion": "O 83%, Ca 15%"}, {"frequency_cm-1": 382, "symmetry": "A1", "area_percent_of_strongest": 99, "kinetic_energy_and_motion": "O 83%, Ca 17%; bends ZnO₄ groups"}, {"frequency_cm-1": 385, "symmetry": "A2", "area_percent_of_strongest": 100, "kinetic_energy_and_motion": "O 91%"}, {"frequency_cm-1": 394, "symmetry": "B2", "area_percent_of_strongest": "<1", "kinetic_energy_and_motion": "O 98%; bends ZnO₄ groups"}, {"frequency_cm-1": 403, "symmetry": "A2", "area_percent_of_strongest": 42, "kinetic_energy_and_motion": "O 82%"}, {"frequency_cm-1": 421, "symmetry": "B2", "area_percent_of_strongest": "<1", "kinetic_energy_and_motion": "O 97%"}, {"frequency_cm-1": 465, "symmetry": "A1", "area_percent_of_strongest": 13, "kinetic_energy_and_motion": "O 91%; stretches Zn–O symmetrically"}, {"frequency_cm-1": 494, "symmetry": "B2", "area_percent_of_strongest": "<1", "kinetic_energy_and_motion": "O 85%, Ca 15%; stretches Zn–O symmetrically"}, {"frequency_cm-1": 506, "symmetry": "A1", "area_percent_of_strongest": 17, "kinetic_energy_and_motion": "O 89%"}, {"frequency_cm-1": 513, "symmetry": "B2", "area_percent_of_strongest": "<1", "kinetic_energy_and_motion": "O 76%, Ca 23%"}, {"frequency_cm-1": 521, "symmetry": "B1", "area_percent_of_strongest": "<1", "kinetic_energy_and_motion": "O 86%"}, {"frequency_cm-1": 549, "symmetry": "A2", "area_percent_of_strongest": 9, "kinetic_energy_and_motion": "O 86%"}], "optical_modes_by_where_symmetry_allows_them": {"Raman": "10A2", "Raman and infrared": "13A1 + 9B1 + 13B2"}, "mean_electronic_permittivity": 3.37}, "structure": {"cell": {"a": 7.629, "b": 6.614, "c": 4.788}, "sites": [["Ca", "2a", 0, 0.145, 0], ["Ca", "4b", 0.2483, 0.3285, 0.5002], ["Zn", "2a", 0, 0.8238, 0.4704], ["O", "2a", 0, 0.1318, 0.5076], ["O", "2a", 0, 0.819, 0.0384], ["O", "4b", 0.2354, 0.6782, 0.5083]], "relaxed_in": "r²SCAN", "starting_structure": "a calculated one from the Alexandria database"}, "ground_state": {"method": "r²SCAN", "program": "dft", "energy_above_hull_meV_per_atom": 122, "magnetic_order": "none"}, "notes_on_the_results": {"notes": ["The line at 382 cm⁻¹ is 99% as strong as the strongest, so a small error could make them change places.", "In the vibration at 385 cm⁻¹, with the largest move of an atom taken as 0.1 Å, the first-order changes of length include −0.08 to +0.08 Å for Zn–O (2.04 to 2.07 Å long, and changing most at 2.05) and −0.10 to +0.10 Å for Ca–O (2.16 to 2.44 Å long, and changing most at 2.31).", "For the three strongest lines, the sites with at least 15% of the kinetic energy are: O3 (69%) and O1 (22%) in the A2 line at 385 cm⁻¹; O3 (64%) in the A1 line at 382 cm⁻¹; Zn (72%) and Ca2 (15%) in the A1 line at 173 cm⁻¹. An element's sites are numbered in the structure's order.", "Polar modes are given at their transverse frequencies, with only the Raman area that is scattered within about 15 cm⁻¹ of those. Their longitudinal and oblique waves scatter at other frequencies, up to 611 cm⁻¹, and are left out of the lines, the total and the shares.", "The remaining notes are on the crystal's structure and ground state.", "Another structure of this formula, one built by analogy with a form of Ca₃CdO₄, in space group Cmmm, lies 36 meV per atom below the crystal."]}, "run_times": {"this_property": ["r²SCAN DFPT Γ-point phonons, permittivity and Born charges with their ground state (16 atoms, 54 k-points, further k-points of its own for the field's response): 62 s on 16 vCPUs (Intel Xeon).", "r²SCAN DFPT Raman tensors and χ⁽²⁾ with their ground state (16 atoms, 24 k-points, 96-point k-mesh for the density and further k-points of its own for the field's response): 97 s on 16 vCPUs (Intel Xeon).", "Together these used 42 vCPU-minutes."]}}